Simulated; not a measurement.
{"formula": "TiTaFeRu", "space_group": "P4mm", "property": "magnetocrystalline anisotropy and orbital moments", "method": {"name": "r²SCAN with spin–orbit coupling, in the projected form, by second variation, summed by tetrahedra", "program": "dft", "known_error": "On 20 ferromagnetic metals in our tests, given their measured structures and orders, it had the measured easy direction for 16 and the anisotropy constant within a factor of two for 10, but another order can reverse its sign. r²SCAN has no unique form for spins that can tilt. On 60 random magnets with small cells, in the DFT code but with smearing, older PAW data and coarser k-meshes, the spin–orbit part in its multicollinear form, which we trust less, differed from the projected form's by a median of 21%, and had the other sign for 6. In the projected form, second variation came within 10% of self-consistent runs for 56 of the 58 of those that had both."}, "notes": ["With so heavy an element, second variation can be a third off a self-consistent result.", "The anisotropy is for 0 K, and includes the dipolar energy. We haven't tested the orbital moments against measurements.", "The remaining notes are on the crystal's structure and ground state.", "r²SCAN puts the magnetic metals Cr, Fe and Co too low in energy beside many of their compounds, so one that has been made can seem unstable, most of all where that element is among its competing phases.", "r²SCAN can give a metal moments that are too large, or that the real one lacks, and can choose the wrong order."], "values": {"anisotropy_constant_MJ_per_m3": 1.16, "anisotropy_energy_meV_per_magnetic_atom": 0.42, "easy_axis": "c", "direction_is_clear_of_the_k_point_error": true, "spin_magnetisation_T": 0.18, "orbital_moments_μB": {"spins along c": {"Ti": -0.003, "Ta": -0.008, "Fe": 0.043, "Ru": 0.001}, "spins along a": {"Ti": -0.019, "Ta": -0.002, "Fe": 0.034, "Ru": 0.003}}}, "structure": {"cell": {"a": 3.072, "c": 6.134}, "sites": [["Ti", "1a", 0, 0, 0], ["Ta", "1a", 0, 0, 0.4835], ["Fe", "1b", 0.5, 0.5, 0.2397], ["Ru", "1b", 0.5, 0.5, 0.7462]], "relaxed_in": "r²SCAN", "starting_structure": "a calculated one from the Alexandria database"}, "ground_state": {"method": "r²SCAN", "program": "dft", "energy_above_hull_meV_per_atom": 65, "magnetic_order": "ferromagnetic"}, "notes_on_the_results": {"notes": ["Spin–orbit coupling is added to the collinear state by second variation. In r²SCAN the spin moments within atomic spheres are Ti −0.31, Ta −0.18, Fe 1.66, Ru 0.06 μB. The magnetic atoms are taken to be those of Fe.", "The easy axis is c. Spins at right angles to it, along a, cost 0.42 meV per magnetic atom more, so K = 1.16 MJ/m³, to within about 0.07 from the k-points and how they are summed.", "In meV per magnetic atom, the energy along a less that along c is made of +0.377 from spin–orbit coupling in second variation with smearing, +0.053 from removing the smearing and −0.012 from the dipolar fields between the atoms (without a sample's shape). Half the change in each element's spin–orbit energy is Ti +0.033, Ta +0.367, Fe −0.004, Ru −0.072. That splits what two elements cause together equally between them, and would add up to the first part if second order were exact.", "Orbital moments are means over a site's atoms, projected on orthogonalised (Löwdin) atomic orbitals, in second variation, and positive where parallel to the atom's spin.", "The anisotropy field 2|K|/M would be 16.3 T and the hardness 6.77, but no field, magnetic hardness or energy product is given as a value where μ₀M is under 0.2 T.", "The dipolar part is summed over the spin density of the run without spin–orbit coupling. It leaves out each atom's field on itself, taking an atom to be all the points that lie nearest to it.", "In its projected form, r²SCAN sees the spin density only along the direction that is being tested, so a tilt of the spins away from that direction has no exchange field.", "The finest k-mesh has 23,328 points. The directions' energies are summed on it by tetrahedra, which have no smearing but converge more slowly with the k-mesh. The density, the spin and orbital moments and the elements' shares have a Gaussian smearing of 0.1 eV. The PAW data and the cutoff, of 561 eV, are the defaults of the DFT code."]}, "run_times": {"this_property": ["r²SCAN single point (4 atoms, 864 k-points, spin-polarised): 29 s on 4 vCPUs (Intel Xeon).", "NumPy and SciPy, dipolar sum over the spin density: 2 s on 4 vCPUs (Intel Xeon).", "r²SCAN single point with force-theorem magnetic anisotropy, continued from the converged state, 2 runs (4 atoms, 864 k-points, spin-polarised): 3.9 min (6,912-point k-mesh for the non-self-consistent bands) and 7.7 min (23,328-point k-mesh for the non-self-consistent bands) on 4 vCPUs (Intel Xeon).", "Together these used 48 vCPU-minutes."]}}